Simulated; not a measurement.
{"film": "amorphous In–Ga–Zn oxide (In:Ga:Zn = 1:4:1)", "defect": "two H in an oxygen vacancy", "method": "Plane-wave PAW DFT in VASP 6.6.1, with the potentials In_d, Ga_d_GW, Zn, O and H, at 450 eV, in a periodic amorphous cell of about 72 metal atoms, made self-consistent at the one k-point (¼, ¼, ¼). Each run begins with a rough one in PBEsol, which in a charged cell gives a BRMIX warning, as it starts from neutral atoms. Every run is a single point at a structure that r²SCAN relaxed in our DFT code, in a cell that a learned potential had quenched. A defect's structure is a minimum from a search about one site. It needn't be the lowest there, nor its charge the stable one. The cell has one defect for about 100 O, and a uniform background cancels any charge. Its O are matched to the perfect film's by the least movement, which also names any vacant site, and a distance from the defect is from the nearest of that site and its H. r²SCAN and LAK are meta-GGAs, and HSE06 is a screened hybrid. A quadrupole coupling, as NMR sees it, is C_Q = eQV_zz/h, where V_zz is the largest principal value in size of the electric field gradient at the nucleus, with the atoms at rest and no spin. η is that tensor's asymmetry, from 0 to 1, and near 1 the sign of C_Q means little. Q is 2.85783 for ²H, −25.58 for ¹⁷O, 772 for ¹¹⁵In, 107 for ⁷¹Ga and 122 for ⁶⁷Zn, in mb (Pyykkö, Mol. Phys. 116, 1328, 2018), the last good to 8%. The cores are frozen, so their polarisation is left out. The atoms described are any H, any hydroxyl's O, the nearest metal to any H on metal and, where electrons are trapped, the nearby metal or pair of metals whose spheres gain most s electrons in r²SCAN. Beside an H, those must also match the metals that hold the electrons in our DFT code. If that leaves no O or no metal, the most changed one is added, which is that within 4 Å whose 1s level the defect moves most, up or down. In, Ga and Zn count as bonded to O within 2.65, 2.35 and 2.5 Å, and to H within 2.45, 2.2 and 2.25, and H to O within 1.3.", "film's_making": "The film is modelled by 8 cubic, periodic and stoichiometric cells of 174 atoms, with no surface and no hydrogen of their own. A learned potential cooled each from a melt, at 10 K/ps from 1,900 to 700 K, at no pressure. r²SCAN relaxed the cells to zero pressure, though a cube keeps a shear stress of about 1 GPa, and aged them: it put a vacancy (neutral, and +2) or a proton at each O, or a hydride beside each metal atom, relaxed, undid that and relaxed again, and kept any form that was over 0.04 eV lower with no O–O or metal–metal bond. A wider search can still find lower ones. A sputtered or ALD film isn't made so, and its structure may differ.", "known_errors": "Against PySCF's r²SCAN with all electrons in 11 small molecules, the gradients at In, Ga and Zn were on average 10 to 12% too small with the usual potentials, and 2 to 4% with semicore ones, which free the next s and p shells. With either they were about 4% too small at O, and 3% too large at H. In four cells of amorphous InGaZnO₄, semicore potentials raised In's by 10%, Ga's by 9% and Zn's by 4%. No value here is corrected for that. In five defects' cells with the usual potentials, a cutoff of 600 eV or four k-points moved an element's in r²SCAN by under 1% on average. No larger cell was tried, and no second code has repeated a film.", "lab_check": "Against seven measured couplings of Zn, Ga and O in crystalline oxides and hydroxides, r²SCAN's median miss was 20%, which misses our bar of 15%, LAK's 20% and HSE06's 18%. r²SCAN's were 20 to 26% too small at three Ga, 43% at the one Zn, and up to 17% too large at three O. With semicore potentials, which we tried afterwards, its median miss was 18%. We found none at In or H, or in a film.", "series": "Quadrupole couplings: pairs of H in oxygen vacancies in amorphous In–Ga–Zn oxide (In:Ga:Zn = 1:4:1)", "cell": {"name": "cell 6, site 131", "atoms_with_no_defect": "In12 Ga48 Zn12 O102", "side_Å": 13.08, "film's_density_g/cm³": 5.53}, "charge": "0", "hydrogen_is": "two H on metals", "metals_about_the_vacant_site_in_the_perfect_film": "Ga3", "atoms_within_4_Å_of_the_defect_or_described_below,_by_their_numbers_in_this_cell,_xyz_in_Å": "the vacant site: -0.36 0.38 0.92; H 173: 0.00 0.00 0.00; H 174: 0.99 -0.96 1.82; Ga 52: 1.44 0.57 -0.13; Ga 53: 0.15 -0.42 3.01; In 1: 2.94 -1.81 1.48; O 84: -0.16 1.45 3.26; O 80: 1.91 1.71 1.32; O 97: 1.23 -0.69 4.49; O 132: 1.36 1.79 -1.55; O 107: 2.31 -3.07 3.00; O 141: 1.71 -3.22 0.21; O 113: 2.90 -0.59 -0.31; Zn 65: -0.23 2.73 -0.89; O 92: -1.40 -2.32 0.99; O 143: -1.84 1.74 -1.39; O 124: -0.53 3.28 0.97; Ga 51: 0.72 2.74 2.26; O 102: -1.59 -0.82 3.28; O 167: -1.31 -1.55 -2.16; Ga 41: -0.07 -3.52 0.59; O 75: 3.97 -0.25 2.50; Ga 44: -3.16 1.25 -0.30; Zn 67: -1.64 0.38 -2.72; O 154: -3.34 1.38 1.53; In 6: -2.19 1.84 3.15; O 125: 1.55 -0.81 -2.83; Zn 63: -2.46 -2.16 -0.65; Ga 39: 0.22 -2.09 -2.98; O 119: -3.60 -0.50 -0.54; Ga 18: 3.61 1.57 2.27; Ga 17: 1.42 1.03 -3.24; In 5: 1.85 -2.71 4.95; O 78: 0.04 -4.58 2.13; Ga 23: -2.52 -2.36 2.70", "about_this_form": ["The film doesn't go back once this defect is undone, so its changes include a lasting rearrangement."], "nuclei": [{"nucleus": "²H of atom 173", "is": "an H on metal", "neighbours_(and_how_many_O_each_metal_has)": "Ga at 1.55 Å (3 O); nearest O at 2.73 and 2.88 Å; H at 2.28 Å", "C_Q_MHz": {"r²SCAN": 0.075, "LAK": 0.078, "HSE06": 0.076}, "η": {"r²SCAN": 0.02, "LAK": 0.03, "HSE06": 0.02}}, {"nucleus": "²H of atom 174", "is": "an H on metal", "neighbours_(and_how_many_O_each_metal_has)": "Ga at 1.56 Å (3 O), In at 2.15 Å (5 O); nearest O at 2.69 and 2.75 Å; H at 2.28 Å", "C_Q_MHz": {"r²SCAN": 0.086, "LAK": 0.09, "HSE06": 0.088}, "η": {"r²SCAN": 0.08, "LAK": 0.09, "HSE06": 0.07}}, {"nucleus": "¹⁷O of atom 113", "is": "the most changed O within 4 Å", "neighbours_(and_how_many_O_each_metal_has)": "Ga at 1.87 Å (3 O), Zn at 2.08 Å (4 O), In at 2.17 Å (5 O), Ga at 2.29 Å (5 O)", "from_the_defect_Å": 2.87, "in_the_perfect_film": "Ga at 1.81 Å (4 O), Zn at 2.03 Å (4 O), In at 2.12 Å (6 O)", "moved_from_there_Å": 0.36, "in_the_perfect_film_in_r²SCAN": {"C_Q_MHz": 5.39, "η": 0.4}, "C_Q_MHz": {"r²SCAN": 2.83, "LAK": 2.67, "HSE06": 2.98}, "η": {"r²SCAN": 0.4, "LAK": 0.51, "HSE06": 0.37}}, {"nucleus": "⁷¹Ga of atom 52", "is": "the nearest metal to an H on metal", "neighbours": "O at 1.87, 1.88 and 1.90 Å; H at 1.55 Å; nearest metal Zn at 2.83 Å", "from_the_defect_Å": 1.55, "in_the_perfect_film": "O at 1.81, 1.85, 1.86 and 1.90 Å; nearest metal Zn at 2.88 Å", "moved_from_there_Å": 0.33, "in_the_perfect_film_in_r²SCAN": {"C_Q_MHz": 13.9, "η": 0.92}, "C_Q_MHz": {"r²SCAN": -25.9, "LAK": -25.8, "HSE06": -26.5}, "η": {"r²SCAN": 0.48, "LAK": 0.48, "HSE06": 0.49}}, {"nucleus": "⁷¹Ga of atom 53", "is": "the nearest metal to an H on metal", "neighbours": "O at 1.81, 1.84 and 1.91 Å; H at 1.56 Å; nearest metal In at 3.19 Å", "from_the_defect_Å": 1.56, "in_the_perfect_film": "O at 1.81, 1.84, 1.85 and 1.90 Å; nearest metal Ga at 3.13 Å", "moved_from_there_Å": 1.2, "in_the_perfect_film_in_r²SCAN": {"C_Q_MHz": 15.2, "η": 0.07}, "C_Q_MHz": {"r²SCAN": 23.3, "LAK": 23.1, "HSE06": 23.8}, "η": {"r²SCAN": 0.78, "LAK": 0.79, "HSE06": 0.8}}], "other_atoms_within_4_Å": {"columns": "the atom (and its neighbours), its distance from the defect in Å, C_Q in MHz in the perfect film in r²SCAN, the same here in r²SCAN, LAK and HSE06, and η here in r²SCAN", "rows": ["In 1 (5 O and 1 H, was 6 O) 2.15 -133 -182 -180 -191 0.80", "O 84 (InGa2, was In2Ga) 2.58 5.34 3.36 3.05 3.58 0.53", "O 80 (Ga3) 2.66 5.43 5.72 5.37 5.89 0.42", "O 97 (In2Ga) 2.70 4.75 5.34 4.94 5.58 0.31", "O 132 (Ga2Zn) 2.73 4.59 4.05 3.79 4.20 0.58", "O 107 (In2Ga, was In2Ga2) 2.75 3.70 5.02 4.59 5.26 0.33", "O 141 (InGa2) 2.87 -5.27 -5.69 -5.42 -5.84 0.92", "Zn 65 (4 O) 2.88 -13.4 8.8 8.9 8.9 0.36", "O 92 (Ga2Zn) 2.88 4.91 5.42 5.13 5.50 0.36", "O 143 (GaZn2) 2.89 4.30 4.90 4.54 5.03 0.72", "O 124 (Ga2Zn) 2.91 4.98 4.66 4.22 4.88 0.69", "Ga 51 (4 O) 2.92 16.2 -16.8 -17.0 -17.4 0.64", "O 102 (Ga2Zn) 2.93 4.88 3.53 3.25 3.71 0.96", "O 167 (InGaZn2) 2.96 -2.01 2.64 2.49 -2.65 0.94", "Ga 41 (4 O) 3.03 -17.7 -17.6 -17.6 -18.4 0.37", "O 75 (In2Ga) 3.13 5.51 5.50 5.01 5.78 0.13", "Ga 44 (4 O) 3.18 -17.3 32.2 32.4 33.8 0.79", "Zn 67 (4 O) 3.20 -25.9 -19.2 -19.4 -19.9 0.22", "O 154 (InGa2) 3.20 5.95 5.92 5.57 6.13 0.17", "In 6 (4 O) 3.24 189 206 202 215 0.48", "O 125 (Ga3) 3.33 5.82 5.91 5.55 6.09 0.15", "Zn 63 (4 O, was 5 O) 3.34 15.4 -17.6 -17.9 -18.5 0.43", "Ga 39 (4 O) 3.65 15.9 -18.9 -18.9 -19.7 0.59", "O 119 (Ga2Zn) 3.66 5.68 5.80 5.41 5.99 0.58", "Ga 18 (5 O) 3.66 -14.5 -11.6 -11.7 -11.9 0.47", "Ga 17 (4 O) 3.68 8.9 -13.5 -13.5 -14.1 0.85", "In 5 (5 O) 3.69 -144 -201 -199 -211 0.27", "O 78 (Ga3) 3.75 5.08 5.22 4.73 5.47 0.20", "Ga 23 (5 O, was 4 O) 3.88 -14.9 -17.2 -17.4 -17.9 0.19"]}, "run_times": ["r²SCAN ground state, with core levels and field gradients, in VASP, 2 runs (174 to 175 atoms): 568 to 579 s each on 16 vCPUs (AMD EPYC, Intel Xeon).", "LAK ground state, with core levels and field gradients, in VASP (175 atoms): 846 s on 16 vCPUs (Intel Xeon).", "HSE06 ground state, with core levels and field gradients, in VASP (175 atoms): 2,881 s on 16 vCPUs (Intel Xeon)."]}